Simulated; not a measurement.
{"formula": "RuIr3Cu2B3", "space_group": "Amm2", "property": "relaxed structure and formation energy", "method": {"name": "r²SCAN", "program": "our DFT code", "known_error": "On alloys and other crystals with few anions or none in our tests, it missed measured formation enthalpies by 0.05 eV per atom and volumes by 1.5% on average. Its competing phases and elements may have used any of our builds. Put on one zero, their energies agreed within 0.13 meV per atom in nine of ten, but about one magnetic run in fifty ended in another state."}, "notes": ["A learned potential took the relaxation's first steps, and DFT finished it. No distortion of lower symmetry was looked for, except any that an order of spins or orbitals brings, so the crystal may be unstable against one.", "The values with spin–orbit coupling rest on a further run, with no atom moved and the spins started along c. All the others leave it out. In our tests on six compounds, our DFT code and VASP differed by 0.01 eV per atom on average in the coupling's effect on the formation energy.", "The hull is built from a list of measured and predicted phases of these elements, in the same method. Most of those were relaxed by a learned potential and then loosely by DFT, which in a few left the potential's cell as it was.", "In our tests the cohesive energies of 22 transition metals missed by 0.4 eV per atom on average, and a compound carries its elements' errors in proportion.", "The states at the Fermi level are averaged over about 0.1 eV.", "A label such as Ir1 counts that element's sites, in the structure's order.", "The formation energy is relative to hcp Ru, fcc Ir, fcc Cu and α-rhombohedral B.", "Our list of phases has no other structure of this formula, so none was compared."], "caution": "Some of these results are doubtful; see the notes after them.", "structure": {"cell": {"a": 2.811, "b": 2.823, "c": 25.291}, "sites": [["Ru", "2a", 0, 0, 0], ["Ir", "2a", 0, 0, 0.3997], ["Ir", "2b", 0.5, 0, 0.0999], ["Ir", "2b", 0.5, 0, 0.7001], ["Cu", "2a", 0, 0, 0.2715], ["Cu", "2b", 0.5, 0, 0.8276], ["B", "2a", 0, 0, 0.164], ["B", "2b", 0.5, 0, 0.5371], ["B", "2b", 0.5, 0, 0.9335]], "relaxed_in": "r²SCAN", "before_relaxation": {"source": "a calculated one, made by putting other elements into a structure from the Materials Project or the Crystallography Open Database and relaxing it with the learned potential PET-OMat", "space_group": "Amm2", "cell": {"a": 2.832, "b": 2.842, "c": 25.512}, "sites": [["Ru", "2a", 0, 0, 0], ["Ir", "2a", 0, 0, 0.4017], ["Ir", "2b", 0.5, 0, 0.099], ["Ir", "2b", 0.5, 0, 0.6988], ["Cu", "2a", 0, 0, 0.271], ["Cu", "2b", 0.5, 0, 0.8292], ["B", "2a", 0, 0, 0.1628], ["B", "2b", 0.5, 0, 0.5368], ["B", "2b", 0.5, 0, 0.9348]]}}, "values": {"formation_energy_eV_per_atom": -0.206, "energy_above_hull_meV_per_atom": 19, "cohesive_energy_eV_per_atom": 6.21, "band_gap_eV": 0.0, "states_at_fermi_level_per_eV_per_atom": 0.43, "unenhanced_sommerfeld_coefficient_mJ_per_K2_per_mol_of_atoms": 1.0, "density_g_per_cm3": 13.85, "volume_Å3_per_atom": 11.15, "magnetic_order": "ferromagnetic", "kind_of_order_is_decided_in_this_method": false, "net_moment_μB_per_formula_unit": 0.16, "formation_energy_with_spin_orbit_eV_per_atom": -0.196, "band_gap_with_spin_orbit_eV": 0.0, "states_at_fermi_level_with_spin_orbit_per_eV_per_atom": 0.45, "dimensions_of_bonding": 3, "is_polar": true, "nearest_neighbours_Å": {"Ir–B": 2.12, "Ru–B": 2.19, "Cu–Cu": 2.45}, "neighbours": {"Ru": "6 B (2 at 2.19 and 4 at 2.20 Å), 4 Ru (2 at 2.81 and 2 at 2.82 Å) and 4 Ir (2 at 2.89 and 2 at 2.90 Å) [RuB₆ trigonal prism]", "Ir1": "4 B at 2.17 Å, 4 Cu at 2.70 Å, 4 Ir (2 at 2.81 and 2 at 2.82 Å) and 2 Ru at 2.90 Å", "Ir2": "4 B (2 at 2.12 and 2 at 2.15 Å), 6 Ir (2 at 2.81, 2 at 2.82 and 2 at 2.90 Å) and 2 Ru at 2.89 Å", "Ir3": "4 B at 2.19 Å, 4 Cu at 2.69 Å and 6 Ir (2 at 2.81, 2 at 2.82 and 2 at 2.90 Å)", "Cu1 and Cu2": "8 Cu (4 at 2.45 and 4 at 2.81 to 2.82 Å), 4 Ir at 2.69 to 2.70 Å and 1 B at 2.68 to 2.72 Å", "B1": "6 Ir (2 at 2.15 and 4 at 2.19 Å) and 1 Cu at 2.72 Å", "B2": "2 Ir at 2.12 Å and 4 Ru at 2.20 Å [BIr₂Ru₄ trigonal prism]", "B3": "4 Ir at 2.17 Å, 2 Ru at 2.19 Å and 1 Cu at 2.68 Å"}, "lowest_mixture_of_other_formulas": [{"formula": "IrCuB", "space_group": "Fdd2", "share_of_atoms": 0.63, "formation_energy_eV_per_atom": -0.214, "structure_is_from": "the Materials Project"}, {"formula": "Ru3IrB4", "space_group": "C2", "share_of_atoms": 0.247, "formation_energy_eV_per_atom": -0.352, "structure_is_from": "our own calculations"}, {"formula": "RuIr5", "space_group": "Cmmm", "share_of_atoms": 0.111, "formation_energy_eV_per_atom": -0.038, "structure_is_from": "Alexandria"}, {"formula": "Cu", "share_of_atoms": 0.012}], "energy_above_that_mixture_meV_per_atom": 19}, "notes_on_the_results": {"notes": ["The magnetic order is undecided, since the lowest states are too close to rank with confidence. DFT often gives a metal weak moments that the real one lacks, so this one's may not be real.", "The moments vanish in a run with spin–orbit coupling, so the magnetic order that is given may exist only without it."]}, "run_times": {"relaxation_and_ground_state": ["The learned potential PET-MAD, first guess at the structure, which DFT may not use (9 atoms): 12 s on 4 vCPUs (AMD EPYC).", "Our DFT code, r²SCAN single point, 7 runs (9 atoms): from 12 s (324 k-points, light settings) to 36 s (864 k-points) on 4 vCPUs (AMD EPYC), summing to 2.9 min.", "Our DFT code, r²SCAN single point, 5 runs (spin-polarised): from 21 s (18 atoms, 240 k-points, light settings) to 34 s (18 atoms, 162 k-points, light settings) on 16 vCPUs (AMD EPYC), summing to 2.2 min.", "Our DFT code, r²SCAN relaxation (9 atoms, 400 k-points, spin-polarised, 5 steps): 17 s on 16 vCPUs (AMD EPYC).", "Our DFT code, r²SCAN single point with band energies (9 atoms, 864 k-points, bands at 356 k-points, spin-polarised): 36 s on 16 vCPUs (AMD EPYC).", "Our DFT code, r²SCAN single point with density of states (9 atoms, 180 k-points, 1,440-point k-mesh for the density of states, spin-polarised): 18 s on 16 vCPUs (AMD EPYC).", "Our DFT code, r²SCAN+SOC single point with density of states (9 atoms, 180 k-points, 1,440-point k-mesh for the density of states): 63 s on 16 vCPUs (AMD EPYC).", "Together these used 83 vCPU-minutes."]}}